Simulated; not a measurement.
{"formula": "Nb4VW5", "space_group": "P4/mmm", "property": "Bader charges", "method": {"name": "r²SCAN, with Bader's analysis of the density", "program": "our DFT code", "known_error": "In our tests on over 100 crystals, our DFT code's and VASP's mean charges of an element differed by 0.01 e in the median, and by about 0.3 e at most, in perchlorates, where our DFT code's match a calculation with all the electrons."}, "notes": ["A Bader charge is not an oxidation state: in a salt it's usually smaller, and in an alloy it also counts how the atoms share the space.", "Our own script averages the atoms' charges, and gives any maximum of the density on a bond between two like atoms of a non-metal or metalloid to those atoms.", "Electrons between the atoms, as in an electride, count as an atom's unless the density has a maximum there.", "The values leave out spin–orbit coupling."], "values": {"mean_charges_e": {"Nb": 0.67, "V": 0.76, "W": -0.69}, "mean_basin_volumes_Å3": {"Nb": 14.2, "V": 10.7, "W": 19.2}}, "structure": {"cell": {"a": 3.199, "c": 15.981}, "sites": [["Nb", "2g", 0, 0, 0.1953], ["Nb", "2g", 0, 0, 0.3983], ["V", "1a", 0, 0, 0], ["W", "1d", 0.5, 0.5, 0.5], ["W", "2h", 0.5, 0.5, 0.0932], ["W", "2h", 0.5, 0.5, 0.2964]], "relaxed_in": "r²SCAN", "starting_structure": "a calculated one from the Alexandria database"}, "ground_state": {"method": "r²SCAN", "program": "our DFT code", "energy_above_hull_meV_per_atom": 48, "magnetic_order": "none"}, "run_times": {"this_property": ["Our DFT code, r²SCAN single point with Bader charges (10 atoms, 512 k-points): 31 s on 4 vCPUs (AMD EPYC)."]}}